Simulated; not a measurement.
{"formula": "Ba2Ag3Zn", "space_group": "Fmmm", "property": "electric field gradients and quadrupole couplings", "method": {"name": "r²SCAN", "program": "dft", "known_error": "In our tests on 74 crystals, 83 quadrupole couplings of various elements lay typically 10% from the measured ones, and within 25% four times in five, though small ones can be far off."}, "notes": ["The gradients are for atoms at rest. Vzz is the tensor's principal value of largest size. A coupling is the size of eQVzz/h, for the isotope's tabulated quadrupole moment Q (Stone, IAEA, INDC(NDS)-0833, 2021). A site's number counts its element's sites in the structure's order."], "caution": "Some of these results are doubtful; see the notes after them.", "structure": {"cell": {"a": 8.98, "b": 9.52, "c": 16.514}, "sites": [["Ba", "8f", 0.25, 0.25, 0.25], ["Ba", "8g", 0.2474, 0, 0], ["Ag", "8i", 0, 0, 0.1712], ["Ag", "16m", 0, 0.2426, 0.4146], ["Zn", "8i", 0, 0, 0.3335]], "relaxed_in": "r²SCAN", "starting_structure": "a calculated one from the Alexandria database"}, "values": {"sites": {"Ba1": {"Vzz_1e21_V_per_m2": -1.81, "asymmetry": 0.13, "isotope": "137Ba", "quadrupole_coupling_size_MHz": 10.3, "highest_NQR_line_MHz": 5.19}, "Ba2": {"Vzz_1e21_V_per_m2": -2.31, "asymmetry": 0.1, "isotope": "137Ba", "quadrupole_coupling_size_MHz": 13.2, "highest_NQR_line_MHz": 6.59}, "Ag1": {"Vzz_1e21_V_per_m2": 7.97, "asymmetry": 0.18}, "Ag2": {"Vzz_1e21_V_per_m2": 8.77, "asymmetry": 0.09}, "Zn": {"Vzz_1e21_V_per_m2": 5.55, "asymmetry": 0.12, "Vzz_axis": "along a", "isotope": "67Zn", "quadrupole_coupling_size_MHz": 16.4, "highest_NQR_line_MHz": 4.9}}}, "ground_state": {"method": "r²SCAN", "program": "dft", "energy_above_hull_meV_per_atom": 12, "magnetic_order": "none"}, "notes_on_the_results": {"notes": ["At Ba1, Ba2, Ag1 and Ag2, a coarser mesh of k-points may change the gradient by up to a quarter, or by 0.04 × 10²¹ V/m² where it is small."]}, "run_times": {"this_property": ["r²SCAN single point with electric field gradients, 2 runs (12 atoms): 13 s (256 k-points) and 22 s (576 k-points) on 16 vCPUs (AMD EPYC)."]}}